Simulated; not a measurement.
{"formula": "CuHgPdO4", "space_group": "Imma", "property": "magnetic ground state among collinear orders", "method": {"name": "r²SCAN+U (U = 3 eV on Cu)", "program": "dft", "known_error": "It can choose the wrong order, or give one to a crystal that really has none, and on three antiferromagnets of divalent Cu in our tests, r²SCAN with a U made the strongest coupling 1.3 to 1.9 times the measured one. Its competing phases and elements may have used any of our builds. Put on one zero, their energies agreed within 0.13 meV per atom in nine of ten, but about one magnetic run in fifty ended in another state."}, "notes": ["The moments are spins alone, and a site's is that within a sphere whose radius is about 0.4 of its atom's shortest bond.", "A label such as O1 counts that element's sites, in the structure's order.", "The values with spin–orbit coupling rest on a further run, with no atom moved and the spins started along c. All the others leave it out.", "In our tests on ten oxides and oxychlorides of divalent Cu, the gap in r²SCAN with a U missed measured ones by 0.4 eV on average, and was from 1.0 too narrow to 0.4 too wide.", "Where Cu is beyond divalent, the gap and the moments can be false: r²SCAN with a U gave both to LaCuO₃, whose films are paramagnetic metals (Wang et al., arXiv:2504.07369, 2025)."], "caution": "Some of these results are doubtful; see the notes after them.", "values": {"magnetic_order": "antiferromagnetic", "kind_of_order_is_decided_in_this_method": true, "net_moment_μB_per_formula_unit": 0.0, "site_moments_μB": {"Cu": [0.67, -0.67], "O1": [0.13, -0.13, 0.0]}, "with_spin_orbit": {"sizes_of_spin_moments_μB": {"Cu": 0.67}}, "without_it_on_the_same_k_points": {"sizes_of_spin_moments_μB": {"Cu": 0.67}}, "list_of_orders": [{"order": "the ground state's order (spins opposed in half of the Cu–Cu pairs at 2.87 Å, all at 5.73 Å, half at 5.77 Å and all at 6.16 Å)", "energy_meV_per_magnetic_atom": -4.6}, {"order": "spins opposed in none of the Cu–Cu pairs at 2.87 Å, none at 5.73 Å, half at 5.77 Å and all at 6.16 Å", "energy_meV_per_magnetic_atom": -2.4}, {"order": "spins opposed in half of the Cu–Cu pairs at 2.87 Å, all at 5.73 Å, none at 5.77 Å and none at 6.16 Å", "energy_meV_per_magnetic_atom": -1.7}, {"order": "spins opposed in half of the Cu–Cu pairs at 2.87 Å, all at 5.73 Å, half at 5.77 Å and none at 6.16 Å", "energy_meV_per_magnetic_atom": -1.7}, {"order": "parallel spins", "energy_meV_per_magnetic_atom": 0}, {"order": "spins opposed in all of the Cu–Cu pairs at 2.87 Å, none at 5.73 Å, half at 5.77 Å and all at 6.16 Å", "energy_meV_per_magnetic_atom": 3.6}]}, "structure": {"cell": {"a": 5.742, "b": 6.159, "c": 9.743}, "sites": [["Cu", "4c", 0.25, 0.25, 0.25], ["Hg", "4e", 0, 0.25, 0.6619], ["Pd", "4a", 0, 0, 0], ["O", "8h", 0, 0.0412, 0.2049], ["O", "8i", 0.225, 0.25, 0.9997]], "relaxed_in": "r²SCAN+U (U = 3 eV on Cu)", "starting_structure": "a calculated one from the Alexandria database"}, "ground_state": {"method": "r²SCAN+U", "program": "dft", "energy_above_hull_meV_per_atom": 5}, "notes_on_the_results": {"notes": ["By their coarse meshes of k-points, the list's energies can be several meV off.", "Spins are opposed in half of the Cu–Cu pairs at 2.87 Å. The spins form (110) layers 2.1 Å apart, two up and two down.", "This is the lowest state found from ten collinear starts. The list's distances and energies, per Cu, are from rougher runs with fewer k-points, on the structure relaxed from parallel spins. With the two compared states relaxed and with the full k-points, this state lies 5.0 meV per Cu below parallel spins. The list leaves out further states, from +1.9 up.", "The electrons with a U may settle in several states, and this is the lowest that a search found in this cell."]}}